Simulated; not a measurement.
{"formula": "La2Ni3Ga2", "space_group": "Cmcm", "property": "relaxed structure and formation energy", "method": {"name": "r²SCAN", "program": "dft", "known_error": "On alloys and other crystals with few anions or none in our tests, it missed measured formation enthalpies by 0.05 eV per atom and volumes by 1.5% on average. Its competing phases and elements may have used any of our builds. Put on one zero, their energies agreed within 0.13 meV per atom in nine of ten, but about one magnetic run in fifty ended in another state."}, "notes": ["A learned potential took the relaxation's first steps, and DFT finished it. No distortion of lower symmetry was looked for, except any that an order of spins or orbitals brings, so the crystal may be unstable against one.", "The hull is built from a list of measured and predicted phases of these elements, in the same method. Most of those were relaxed by a learned potential and then loosely by DFT, which in a few left the potential's cell as it was.", "In our tests the cohesive energies of 22 transition metals missed by 0.4 eV per atom on average, and a compound carries its elements' errors in proportion.", "The states at the Fermi level are averaged over about 0.1 eV.", "A label such as La1 counts that element's sites, in the structure's order.", "The formation energy is relative to double hcp La, ferromagnetic fcc Ni and α-Ga.", "Our list of phases has no other structure of this formula, so none was compared."], "values": {"formation_energy_eV_per_atom": -0.468, "energy_above_hull_meV_per_atom": 88, "cohesive_energy_eV_per_atom": 4.4, "band_gap_eV": 0.0, "states_at_fermi_level_per_eV_per_atom": 0.64, "unenhanced_sommerfeld_coefficient_mJ_per_K2_per_mol_of_atoms": 1.51, "density_g_per_cm3": 7.58, "volume_Å3_per_atom": 18.57, "magnetic_order": "none", "dimensions_of_bonding": 3, "is_polar": false, "nearest_neighbours_Å": {"Ni–Ni": 2.34, "Ni–Ga": 2.52, "La–Ni": 2.88}, "neighbours": {"La1": "9 Ni (1 at 2.97, 4 at 3.04 and 4 at 3.26 Å), 4 Ga at 3.41 Å and 3 La (1 at 3.75 and 2 at 3.83 Å)", "La2": "6 Ni (4 at 2.88 and 2 at 3.07 Å), 6 Ga (4 at 3.12 and 2 at 3.17 Å) and 3 La (1 at 3.75 and 2 at 3.83 Å) [2 more Ni at 3.81 Å]", "Ni1": "6 Ga (4 at 2.52 and 2 at 2.61 Å) and 3 La (1 at 2.97 and 2 at 3.07 Å)", "Ni2": "2 Ni at 2.34 and 2.55 Å, 1 Ga at 2.58 Å and 6 La (2 at 2.88, 2 at 3.04 and 2 at 3.26 Å)", "Ga": "4 Ni (2 at 2.52, 1 at 2.58 and 1 at 2.61 Å), 3 Ga (1 at 2.66 and 2 at 3.01 Å) and 5 La (2 at 3.12, 1 at 3.17 and 2 at 3.41 Å)"}, "lowest_mixture_of_other_formulas": [{"formula": "LaNiGa", "space_group": "P2_1/c", "share_of_atoms": 0.714, "formation_energy_eV_per_atom": -0.615, "structure_is_from": "the Materials Project"}, {"formula": "LaNi4Ga", "space_group": "Cmmm", "share_of_atoms": 0.286, "formation_energy_eV_per_atom": -0.408, "structure_is_by_analogy": true}], "energy_above_that_mixture_meV_per_atom": 88}, "structure": {"cell": {"a": 4.112, "b": 17.993, "c": 7.029}, "sites": [["La", "4c", 0, 0.0621, 0.25], ["La", "4c", 0, 0.8539, 0.25], ["Ni", "4c", 0, 0.2273, 0.25], ["Ni", "8f", 0, 0.4407, 0.0683], ["Ga", "8f", 0, 0.3062, 0.5609]], "relaxed_in": "r²SCAN", "before_relaxation": {"source": "a calculated one from the Alexandria database", "space_group": "Cmcm", "cell": {"a": 4.121, "b": 18.184, "c": 7.081}, "sites": [["La", "4c", 0, 0.0607, 0.25], ["La", "4c", 0, 0.8526, 0.25], ["Ni", "4c", 0, 0.2273, 0.25], ["Ni", "8f", 0, 0.4403, 0.0675], ["Ga", "8f", 0, 0.3075, 0.5606]]}}, "notes_on_the_results": {"notes": ["No lower state came from starting with parallel or opposed spins. The first, coarse run had moments, which died in the relaxation."]}, "run_times": {"relaxation_and_ground_state": ["The learned potential PET-OMat, first guess at the structure, which DFT may not use (14 atoms): 8 s on 4 vCPUs (AMD EPYC).", "r²SCAN single point, 7 runs (14 atoms): from 26 s (120 k-points, light settings) to 80 s (120 k-points, spin-polarised, light settings) on 4 vCPUs (Intel Xeon), summing to 6.4 min.", "r²SCAN single point, 4 runs: from 18 s (14 atoms, 120 k-points, spin-polarised, light settings) to 77 s (28 atoms, 60 k-points, spin-polarised, light settings) on 16 vCPUs (Intel Xeon), summing to 2.8 min.", "r²SCAN relaxation, 2 runs (14 atoms, 162 k-points, spin-polarised, 6 steps): 23 to 58 s each on 16 vCPUs (Intel Xeon).", "r²SCAN single point with band energies (14 atoms, 200 k-points, bands at 168 k-points): 34 s on 16 vCPUs (Intel Xeon).", "Together these used 1.7 vCPU-hours."]}}